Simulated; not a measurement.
{"formula": "BiTa7O19", "space_group": "P-6c2", "property": "point defect", "of": {"defect": "O vacancy", "site": ["O", "4h", "1/3", "2/3", 0.1669]}, "method": {"name": "r²SCAN supercell at one k-point, searched from several starting structures in PBEsol, corrected for its size, and set against HSE06's band edges", "program": "VASP 6.6.1, with our DFT code for the band edges and the permittivity, and pydefect 0.10.1 for the correction", "known_error": "Seven anion vacancies' levels were 0.6 eV from measured ones on average; formation energies were 0.5 eV off for Schottky and Frenkel pairs, nearly all in halides, and a like calculation of neutral oxygen vacancies was 0.8 eV off."}, "notes": ["Charges from +2 to 0 were calculated, in a supercell of 162 atoms whose images lie 10.8 Å apart. There, at one mean-value k-point, away from Γ, VASP relaxed eight defect structures with PBEsol, and then, with r²SCAN, the best at each charge that the defect held. A relaxation stops, often at its first step in the second functional, once it is predicted to gain under 4 meV more in the first or 8 meV in the second, and that gain is counted. One that runs out of steps may have up to 50 meV left. The size correction (after Kumagai and Oba) uses a static permittivity of 40 to 75 by axis. Of three sites it is on the one that is lowest at a charge of +2, by 0.28 and 0.33 eV in PBEsol. Its other charges were started only there, and on another site its levels may differ. Of the five sites that O has, only three were calculated.", "The remaining notes are on the crystal's structure and ground state.", "With spin–orbit coupling a gap in r²SCAN is usually too narrow, so it needn't be nearer the real one than the gap without."], "caution": "Some of these results are doubtful; see the notes after them.", "values": {"host_band_gap_eV": 4.42, "stable_charges": [2, 1, 0], "further_charges_may_be_stable": true, "transition_levels": [{"charges": "+2/+1", "above_valence_band_eV": 3.13, "below_conduction_band_eV": 1.29}, {"charges": "+1/0", "above_valence_band_eV": 3.22, "below_conduction_band_eV": 1.2}], "formation_energy_with_fermi_level_at_valence_band_top_eV": {"+2": -4.35, "+1": -1.22, "0": 2.0}, "formation_energy_with_fermi_level_in_mid_gap_eV": 0.07, "growth_for_these_energies": {"favours_the_defect": "most", "chemical_potentials_from_elements_at_0_K_eV": {"O": -2.67}, "in_equilibrium_with": ["elemental Bi", "solid Ta₂O₅ (structure by analogy)"]}, "opposite_growth": {"chemical_potentials_from_elements_at_0_K_eV": {"O": -1.1}, "in_equilibrium_with": ["O₂ gas at 1000 K and 1 bar"], "adds_to_formation_energy_eV": 1.57}, "unpaired_electrons": {"+2": 0, "+1": 1, "0": 0}, "capture_of_a_carrier": {"charge_before": 1, "captures": "hole", "zero_phonon_line_eV": 3.13, "relaxation_energy_eV": 1.06, "mean_phonon_energy_meV": 67, "huang_rhys_factor": 15.9, "classical_barrier_to_nonradiative_capture_eV": 1.0, "emission_peak_if_radiative_eV": 2.07, "emission_width_at_300_K_eV": 0.68}}, "structure": {"cell": {"a": 6.226, "c": 20.055}, "sites": [["Bi", "2a", 0, 0, 0], ["Ta", "2c", "1/3", "2/3", 0], ["Ta", "12l", 0.0266, 0.3341, 0.1564], ["O", "4g", 0, 0, 0.134], ["O", "4h", "1/3", "2/3", 0.1669], ["O", "6k", 0.0437, 0.2922, 0.25], ["O", "12l", 0.0991, 0.3832, 0.0571], ["O", "12l", 0.4209, 0.0875, 0.6537]], "relaxed_in": "r²SCAN", "starting_structure": "a measured one from the Crystallography Open Database"}, "ground_state": {"method": "r²SCAN", "program": "our DFT code", "energy_above_hull_meV_per_atom": 0, "magnetic_order": "none"}, "notes_on_the_results": {"notes": ["Aligned by the mean electrostatic potential, HSE06's valence-band top lies 0.55 eV below r²SCAN's, and its conduction-band bottom 0.30 eV above r²SCAN's, whose gap is 3.57 eV with the supercell's settings. These values leave out spin–orbit coupling, which narrows the ground state's gap by 0.31 eV. Unless it is said below, a deep level stays put while those edges move, so its depth changes by that edge's shift.", "At a charge of +2, its 3 nearest Ta (at first 2.01 Å away) move about 0.1 Å outwards, and its 3 nearest O (at first 2.41 Å away) move about 0.35 Å inwards. At a charge of +1, with one unpaired electron and 78% of the atoms' spin on three Ta, its 3 nearest Ta (at first 2.01 Å away) move by under 0.05 Å on average, and its 3 nearest O (at first 2.41 Å away) move about 0.25 Å inwards. At a charge of 0, its 3 nearest Ta (at first 2.01 Å away) move about 0.1 Å inwards, and its 3 nearest O (at first 2.41 Å away) move about 0.2 Å inwards.", "At a charge of +1 the defect can capture a hole from the valence-band top, which frees 3.13 eV. The atoms then move, by 3.0 amu^½ Å in mass-weighted distance, and give 1.06 eV to phonons, so the emission peaks at 2.07 eV. Of that relaxation, 0.22 eV is the correction for the cell's size, mostly for the ions' polarisation beyond it. The motion and its forces are only those within the cell. By the forces that set off that motion, the phonons' mean energy is 67 meV, and so the Huang–Rhys factor is 16. That makes the band 0.63 eV wide at half its height in the cold, and 0.68 eV at 300 K. The two states' parabolas cross 1.0 eV up, which is the classical barrier to capture without light. Any error in HSE06's gap passes into these energies. Stiff modes rule the phonons' mean energy, so the Huang–Rhys factor is a lower bound. The hole is taken from its band's edge, though by this method it first traps itself in this crystal, by 0.62 eV, which would lower the zero-phonon line by as much. In our tests in GaN, this method's emission peaks were 0.15 to 0.9 eV too low.", "No run was made at a negative charge, since the search stops where PBEsol shows no level of the defect's own for more electrons, so such a state isn't ruled out.", "O₂ is taken as no richer than at 1000 K and 1 bar, and all else is at 0 K. With the Fermi level less than 2.17 eV above the valence-band top its energy is below zero, so it would form until it had pushed the Fermi level back.", "The charge +1 is stable by only 0.05 eV, which is within this method's error, so it may not be stable at all. In such a compound of Bi and Ta, HSE06's gap may be too wide as well as too narrow, and the levels' depths err with it. The edges' error also passes into the formation energies of charged states, and of those with a shallow or localised carrier.", "The remaining notes are on the crystal's structure and ground state.", "The ground state's band edges weren't searched for again with spin–orbit coupling, so its gap with that may be too wide.", "Without spin–orbit coupling, a wide gap in r²SCAN of an oxide of Bi is typically within about 10% of the measured edge of absorption."]}, "run_times": {"this_property": ["Our DFT code, r²SCAN single point (54 atoms, 32 k-points): 49 s on 4 vCPUs (AMD EPYC).", "Our DFT code, HSE06 single point with band energies (54 atoms, 9 k-points, bands at 1 k-point): 3.2 min on 16 vCPUs (AMD EPYC).", "Our DFT code, r²SCAN single point with band energies (54 atoms, 50 k-points, bands at 4 k-points): 45 s on 4 vCPUs (Intel Xeon 6975P-C).", "Our DFT code, r²SCAN DFPT Γ-point phonons, permittivity and Born charges with their ground state (54 atoms, 32 k-points, further k-points of its own for the field's response): 8.1 min on 16 vCPUs (AMD EPYC).", "pydefect, finite-size charge corrections, 10 runs: 2 to 5 s each on 4 vCPUs, summing to 30 s.", "Its runs, timed or not, include those on the perfect crystal, and any on an element, but not those behind its hull of competing phases."]}}